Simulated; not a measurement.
{"series": "Ions by the loss of Br from MoOBrₙ, in the gas", "what_changes": "the number of Br ligands, n", "about": "These values are gathered from the members' own records, and the series may have further members that aren't given here. A pair of members is compared in the methods that have both. The methods disagree on it if two put it in opposite orders, each by more than any stated margin, and it's otherwise too close to tell if one is within that margin. Signs are counted likewise. A percentage is null where the mean size is within the margin. Agreement between methods doesn't show that they're right.", "quantities": [{"quantity": "the threshold at 0 K of dissociative attachment, with the electron on what is lost, in eV", "methods_and_checks": ["A threshold is the least energy that an electron has to bring for the parts at rest, with no barrier or resonance calculated, and a negative one means that the step gives out energy. Single points in PySCF, in a triple-zeta basis with diffuse functions (quadruple zeta for CCSD(T)), on ωB97X-D3(BJ) structures, with a shared spin–orbit shift and, unless the value is vertical, zero-point energy. A member may never have been made. Each ion has the lowest form that any start reached. Other isomers weren't searched for, and may lie lower. Thresholds of attachment aren't checked against measurements."], "members": [{"member": "e⁻ + MoOBr → MoO + Br⁻", "ωB97M-V": 0.8, "PBE0-D3(BJ)": 0.8, "r²SCAN-D4": 0.79, "B2GP-PLYP-D3(BJ)": 0.97, "CCSD(T)": 0.86}, {"member": "e⁻ + MoOBr2 → MoOBr + Br⁻", "ωB97M-V": 0.5, "PBE0-D3(BJ)": 0.54, "r²SCAN-D4": 0.55, "B2GP-PLYP-D3(BJ)": 0.67, "CCSD(T)": 0.5}, {"member": "e⁻ + MoOBr3 → MoOBr2 + Br⁻", "ωB97M-V": -0.69, "PBE0-D3(BJ)": -0.48, "r²SCAN-D4": -0.31, "B2GP-PLYP-D3(BJ)": -0.26, "CCSD(T)": -0.54}, {"member": "e⁻ + MoOBr4 → MoOBr3 + Br⁻", "ωB97M-V": -2.19, "PBE0-D3(BJ)": -1.88, "r²SCAN-D4": -1.68, "B2GP-PLYP-D3(BJ)": -1.62, "CCSD(T)": -1.94}], "agreement": {"margin": 0.05, "all methods": {"on_each_member's_sign": {"agree": 4, "disagree": 0}, "on_each_pair's_order": {"agree": 6, "disagree": 0}}, "PBE0-D3(BJ) against ωB97M-V": {"on_each_member's_sign": {"agree": 4, "disagree": 0}, "on_each_pair's_order": {"agree": 6, "disagree": 0}, "mean_difference": 0.14, "mean_absolute_difference_as_percent_of_the_mean_size": 13.4, "mean_absolute_difference_in_changes_between_members_as_percent_of_their_mean_size": 10.8}, "r²SCAN-D4 against ωB97M-V": {"on_each_member's_sign": {"agree": 4, "disagree": 0}, "on_each_pair's_order": {"agree": 6, "disagree": 0}, "mean_difference": 0.232, "mean_absolute_difference_as_percent_of_the_mean_size": 22.7, "mean_absolute_difference_in_changes_between_members_as_percent_of_their_mean_size": 18.6}, "B2GP-PLYP-D3(BJ) against ωB97M-V": {"on_each_member's_sign": {"agree": 4, "disagree": 0}, "on_each_pair's_order": {"agree": 6, "disagree": 0}, "mean_difference": 0.335, "mean_absolute_difference_as_percent_of_the_mean_size": 32.1, "mean_absolute_difference_in_changes_between_members_as_percent_of_their_mean_size": 14.4}, "CCSD(T) against ωB97M-V": {"on_each_member's_sign": {"agree": 4, "disagree": 0}, "on_each_pair's_order": {"agree": 6, "disagree": 0}, "mean_difference": 0.115, "mean_absolute_difference_as_percent_of_the_mean_size": 11.0, "mean_absolute_difference_in_changes_between_members_as_percent_of_their_mean_size": 8.3}}}, {"quantity": "the threshold at 0 K of dissociative ionisation, in eV", "methods_and_checks": ["A threshold is the least energy that an electron has to bring for the parts at rest, with no barrier or resonance calculated, and a negative one means that the step gives out energy. Single points in PySCF, in a triple-zeta basis with diffuse functions (quadruple zeta for CCSD(T)), on ωB97X-D3(BJ) structures, with a shared spin–orbit shift and, unless the value is vertical, zero-point energy. A member may never have been made. Each ion has the lowest form that any start reached. Other isomers weren't searched for, and may lie lower. The check that follows covers only the members that are marked as within it. On 16 measured thresholds of dissociative ionisation (of halomethanes, three hydrides and three carbonyls), ωB97M-V is off by a mean of 0.25 eV (2.1%), which passes the limit of 3% that was set beforehand, as do its trends."], "members": [{"member": "e⁻ + MoOBr → MoO⁺ + Br + 2 e⁻", "note": "The methods disagree on the spin of MoO⁺: the doublet is lower in ωB97M-V, by up to 0.10 eV. The relaxed MoO⁺ is taken as the quartet in every method.", "ωB97M-V": 11.57, "PBE0-D3(BJ)": 11.69, "r²SCAN-D4": 11.79, "B2GP-PLYP-D3(BJ)": 11.6, "CCSD(T)": 11.54}, {"member": "e⁻ + MoOBr2 → MoOBr⁺ + Br + 2 e⁻", "ωB97M-V": 11.89, "PBE0-D3(BJ)": 12.01, "r²SCAN-D4": 12.11, "B2GP-PLYP-D3(BJ)": 11.99, "CCSD(T)": 11.98}, {"member": "e⁻ + MoOBr3 → MoOBr2⁺ + Br + 2 e⁻", "ωB97M-V": 11.68, "PBE0-D3(BJ)": 11.74, "r²SCAN-D4": 11.74, "B2GP-PLYP-D3(BJ)": 11.69, "CCSD(T)": 11.67}, {"member": "e⁻ + MoOBr4 → MoOBr3⁺ + Br + 2 e⁻", "ωB97M-V": 9.61, "PBE0-D3(BJ)": 9.72, "r²SCAN-D4": 9.76, "B2GP-PLYP-D3(BJ)": 9.63, "CCSD(T)": 9.63}], "agreement": {"margin": 0.05, "all methods": {"on_each_member's_sign": {"agree": 4, "disagree": 0}, "on_each_pair's_order": {"agree": 5, "disagree": 0, "too_close_to_tell": 1}}, "PBE0-D3(BJ) against ωB97M-V": {"on_each_member's_sign": {"agree": 4, "disagree": 0}, "on_each_pair's_order": {"agree": 5, "disagree": 0, "too_close_to_tell": 1}, "mean_difference": 0.103, "mean_absolute_difference_as_percent_of_the_mean_size": 0.9, "mean_absolute_difference_in_changes_between_members_as_percent_of_their_mean_size": 2.7}, "r²SCAN-D4 against ωB97M-V": {"on_each_member's_sign": {"agree": 4, "disagree": 0}, "on_each_pair's_order": {"agree": 5, "disagree": 0, "too_close_to_tell": 1}, "mean_difference": 0.162, "mean_absolute_difference_as_percent_of_the_mean_size": 1.5, "mean_absolute_difference_in_changes_between_members_as_percent_of_their_mean_size": 7.9}, "B2GP-PLYP-D3(BJ) against ωB97M-V": {"on_each_member's_sign": {"agree": 4, "disagree": 0}, "on_each_pair's_order": {"agree": 6, "disagree": 0}, "mean_difference": 0.04, "mean_absolute_difference_as_percent_of_the_mean_size": 0.4, "mean_absolute_difference_in_changes_between_members_as_percent_of_their_mean_size": 4.0}, "CCSD(T) against ωB97M-V": {"on_each_member's_sign": {"agree": 4, "disagree": 0}, "on_each_pair's_order": {"agree": 6, "disagree": 0}, "mean_difference": 0.0175, "mean_absolute_difference_as_percent_of_the_mean_size": 0.3, "mean_absolute_difference_in_changes_between_members_as_percent_of_their_mean_size": 5.6}}}, {"quantity": "the threshold at 0 K of dissociative attachment, with the electron on what remains, in eV", "methods_and_checks": ["A threshold is the least energy that an electron has to bring for the parts at rest, with no barrier or resonance calculated, and a negative one means that the step gives out energy. Single points in PySCF, in a triple-zeta basis with diffuse functions (quadruple zeta for CCSD(T)), on ωB97X-D3(BJ) structures, with a shared spin–orbit shift and, unless the value is vertical, zero-point energy. A member may never have been made. Each ion has the lowest form that any start reached. Other isomers weren't searched for, and may lie lower. Thresholds of attachment aren't checked against measurements."], "members": [{"member": "e⁻ + MoOBr → MoO⁻ + Br", "note": "The methods disagree on the spin of MoO⁻: the sextet is lower in PBE0-D3(BJ) and r²SCAN-D4, by up to 0.23 eV. The relaxed MoO⁻ is taken as the quartet in every method.", "ωB97M-V": 2.85, "PBE0-D3(BJ)": 3.14, "r²SCAN-D4": 3.24, "B2GP-PLYP-D3(BJ)": 3.15, "CCSD(T)": 2.89}, {"member": "e⁻ + MoOBr2 → MoOBr⁻ + Br", "note": "The methods disagree on the spin of MoOBr⁻: the quintet is lower in PBE0-D3(BJ) and r²SCAN-D4, by up to 0.18 eV. The relaxed MoOBr⁻ is taken as the triplet in every method.", "ωB97M-V": 2.16, "PBE0-D3(BJ)": 2.47, "r²SCAN-D4": 2.58, "B2GP-PLYP-D3(BJ)": 2.41, "CCSD(T)": 2.21}, {"member": "e⁻ + MoOBr3 → MoOBr2⁻ + Br", "ωB97M-V": 0.23, "PBE0-D3(BJ)": 0.74, "r²SCAN-D4": 1.05, "B2GP-PLYP-D3(BJ)": 0.84, "CCSD(T)": 0.48}, {"member": "e⁻ + MoOBr4 → MoOBr3⁻ + Br", "note": "ωB97M-V is 0.48 eV from CCSD(T) for this value, so the main value is unsure. CCSD(T) is unsure, since its triples move it by 0.84 eV for this value.", "ωB97M-V": -2.34, "PBE0-D3(BJ)": -1.74, "r²SCAN-D4": -1.27, "B2GP-PLYP-D3(BJ)": -1.35, "CCSD(T)": -1.87}], "agreement": {"margin": 0.05, "all methods": {"on_each_member's_sign": {"agree": 4, "disagree": 0}, "on_each_pair's_order": {"agree": 6, "disagree": 0}}, "PBE0-D3(BJ) against ωB97M-V": {"on_each_member's_sign": {"agree": 4, "disagree": 0}, "on_each_pair's_order": {"agree": 6, "disagree": 0}, "mean_difference": 0.427, "mean_absolute_difference_as_percent_of_the_mean_size": 22.6, "mean_absolute_difference_in_changes_between_members_as_percent_of_their_mean_size": 6.5}, "r²SCAN-D4 against ωB97M-V": {"on_each_member's_sign": {"agree": 4, "disagree": 0}, "on_each_pair's_order": {"agree": 6, "disagree": 0}, "mean_difference": 0.675, "mean_absolute_difference_as_percent_of_the_mean_size": 35.6, "mean_absolute_difference_in_changes_between_members_as_percent_of_their_mean_size": 13.9}, "B2GP-PLYP-D3(BJ) against ωB97M-V": {"on_each_member's_sign": {"agree": 4, "disagree": 0}, "on_each_pair's_order": {"agree": 6, "disagree": 0}, "mean_difference": 0.537, "mean_absolute_difference_as_percent_of_the_mean_size": 28.4, "mean_absolute_difference_in_changes_between_members_as_percent_of_their_mean_size": 14.5}, "CCSD(T) against ωB97M-V": {"on_each_member's_sign": {"agree": 4, "disagree": 0}, "on_each_pair's_order": {"agree": 6, "disagree": 0}, "mean_difference": 0.202, "mean_absolute_difference_as_percent_of_the_mean_size": 10.7, "mean_absolute_difference_in_changes_between_members_as_percent_of_their_mean_size": 8.5}}}]}